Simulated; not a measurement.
{"formula": "Rb2SeO3", "space_group": "P321", "property": "relaxed structure and formation energy", "method": {"name": "r²SCAN", "program": "dft", "known_error": "On oxides and halides in our tests, it missed measured formation enthalpies by 0.07 eV per atom and volumes by 1% on average. Its competing phases and elements may have used any of our builds. Put on one zero, their energies agreed within 0.13 meV per atom in nine of ten, but about one magnetic run in fifty ended in another state."}, "notes": ["A learned potential took the relaxation's first steps, and DFT finished it. No distortion of lower symmetry was looked for, except any that an order of spins or orbitals brings, so the crystal may be unstable against one.", "The hull is built from a list of measured and predicted phases of these elements, in the same method. Most of those were relaxed by a learned potential and then loosely by DFT, which in a few left the potential's cell as it was.", "A label such as Rb1 counts that element's sites, in the structure's order.", "The formation energy is relative to bcc Rb, trigonal Se and O₂ molecules.", "The gap in r²SCAN is typically 20 to 30% too narrow, by our tests."], "caution": "Some of these results are doubtful; see the notes after them.", "structure": {"cell": {"a": 6.361, "c": 7.404}, "sites": [["Rb", "1a", 0, 0, 0], ["Rb", "1b", 0, 0, 0.5], ["Rb", "2d", "1/3", "2/3", 0.1474], ["Se", "2d", "1/3", "2/3", 0.6713], ["O", "6g", 0.1649, 0.3908, 0.7693]], "relaxed_in": "r²SCAN", "before_relaxation": {"source": "a calculated one from the Open Quantum Materials Database", "space_group": "P321", "cell": {"a": 6.377, "c": 7.331}, "sites": [["Rb", "1a", 0, 0, 0], ["Rb", "1b", 0, 0, 0.5], ["Rb", "2d", "1/3", "2/3", 0.1491], ["Se", "2d", "1/3", "2/3", 0.6686], ["O", "6g", 0.1591, 0.3874, 0.7685]]}}, "values": {"formation_energy_eV_per_atom": -1.581, "energy_above_hull_meV_per_atom": 0, "cohesive_energy_eV_per_atom": 3.67, "band_gap_eV": 4.74, "gap_is_direct": false, "least_direct_gap_eV": 4.95, "density_g_per_cm3": 3.81, "volume_Å3_per_atom": 21.62, "magnetic_order": "none", "dimensions_of_bonding": 3, "is_polar": false, "nearest_neighbours_Å": {"Se–O": 1.69, "Rb–O": 2.76}, "neighbours": {"Rb1": "6 O at 2.76 Å [RbO₆ octahedron, angles 86 to 100°]", "Rb2": "6 O at 2.94 Å [RbO₆ octahedron, angles 79 to 106°]", "Rb3": "9 O (3 at 3.07, 3 at 3.19 and 3 at 3.45 Å), 5 Se (1 at 3.53, 1 at 3.88 and 3 at 3.91 Å) and 3 Rb at 3.83 Å", "Se": "3 O at 1.69 Å and 8 Rb at 3.53 to 3.91 Å", "O": "1 Se at 1.69 Å and 5 Rb at 2.76 to 3.45 Å"}, "shortest_distances_of_other_pairs_Å": {"Rb–Rb": 3.7}, "lowest_mixture_of_other_formulas": [{"formula": "Rb2SeO4", "space_group": "Pnma", "share_of_atoms": 0.875, "formation_energy_eV_per_atom": -1.547, "structure_is_from": "the Materials Project"}, {"formula": "Rb2Se", "space_group": "Fm-3m", "share_of_atoms": 0.125, "formation_energy_eV_per_atom": -1.261, "structure_is_from": "the Materials Project"}], "energy_above_that_mixture_meV_per_atom": -70}, "measured": ["Measured on Rb2SeO3 (phase not stated): formation enthalpy -973.17 kJ/mol (powder, 298.15 K, solution calorimetry).", "Measured on Rb2SeO3 (phase not stated): formation enthalpy -973.17 kJ/mol, or -1.681 eV/atom (powder, 298.15 K, solution calorimetry)."], "notes_on_the_results": {"notes": ["Another structure of this formula, one built by analogy with a form of Rb₂TeO₃, in space group C2/m, lies 1 meV per atom above the crystal, which counts as a tie, and has nearly the same volume.", "No moments survive from a start with parallel spins.", "The band gap is indirect, from A to K. The least direct gap lies at a point near k = (0.36, 0.28, 0). Here k is in the reciprocal axes of the conventional cell."]}, "run_times": {"relaxation_and_ground_state": ["The learned potential PET-MAD, first guess at the structure, which DFT may not use (12 atoms): 15 s on 4 vCPUs (Intel Xeon).", "r²SCAN single point, 2 runs (12 atoms): 14 s (36 k-points, spin-polarised) and 20 s (144 k-points) on 4 vCPUs (Intel Xeon).", "r²SCAN relaxation (12 atoms, 36 k-points, 6 steps): 22 s on 4 vCPUs (Intel Xeon).", "r²SCAN single point with band energies, 2 runs (12 atoms, 36 k-points): 10 s (bands at 7 k-points) and 22 s (bands at 39 k-points) on 4 vCPUs (Intel Xeon).", "Together these used 6.9 vCPU-minutes."]}}